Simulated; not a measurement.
{"formula": "CrAl3", "space_group": "I4/mmm", "property": "optical response and colour of a metal", "method": {"name": "r²SCAN", "program": "dft", "known_error": "In our tests on 21 metals, its reflectance near 633 nm missed the measured one by 4 percentage points in the median, but by 19 to 28 in copper, TiN and AuAl₂, and in an earlier test by 38 in VN."}, "notes": ["The spectrum is that of independent particles, without local fields or spin–orbit coupling. The free electrons' damping isn't calculated, but taken as 0.1 eV. The transitions between bands are smeared by 0.1 eV, and their lifetimes, which would smooth peaks and dips, are left out.", "A reflectance is a flat surface's at normal incidence, and the colour is that of its mirror reflection in daylight. They and ε are means over polarisations. The film is free-standing and has that mean ε, and the sunlight is AM1.5G. The sphere is far smaller than the wavelength, and a value for a range is a mean over photon energy.", "These are the figures of the magnetic order that is given, and can change much with that order. The plasma energy and colour can be far off if the moments are false.", "The lowest plasmon is taken as the first energy at which ε₁ rises through zero with an ε₂ under 2, or under 5 if that zero is sharp. The strongest peak of energy loss can lie far higher. Over 8 eV ε₁ often grazes zero, so the plasmon can be many eV wide, and another zero could have counted. Its energy hasn't been tested against measurement.", "The remaining notes are on the crystal's structure and ground state.", "r²SCAN can give a metal moments that are too large, or that the real one lacks, and can choose the wrong order."], "structure": {"cell": {"a": 3.822, "c": 8.05}, "sites": [["Cr", "2a", 0, 0, 0], ["Al", "2b", 0, 0, 0.5], ["Al", "4d", 0, 0.5, 0.25]], "relaxed_in": "r²SCAN", "starting_structure": "a calculated one from the Materials Project"}, "values": {"unscreened_plasma_energy_of_free_electrons_eV": 4.32, "least_unscreened_plasma_energy_over_polarisations_eV": 3.14, "polarisation_of_plasmon_and_onset": "across c", "lowest_plasmon_eV": 17.17, "interband_onset_eV": null, "reflectance_percent": {"450 nm": 57, "550 nm": 55, "633 nm": 57, "650 nm": 57}, "permittivity_at_633_nm": {"ε1": 5.7, "ε2": 29}, "interband_ε2": {"0.5 eV": 24, "0.75 eV": 29, "1 eV": 32, "1.25 eV": 33, "1.5 eV": 26, "2 eV": 28, "3 eV": 23, "5 eV": 12}, "colour_CIELAB": {"L*": 79, "a*": 0, "b*": -1, "C*": 1}, "sunlight_absorbed_by_an_opaque_piece_percent": 42, "daylight_through_a_10_nm_film_percent": 16, "width_of_hyperbolic_range_eV": 0.0, "absorption_of_a_small_sphere_in_water_um2_per_um3": {"400 to 700 nm": 9.8, "700 to 1350 nm": 4.2}, "mean_interband_ε2_from_800_to_2500_nm": 30}, "ground_state": {"method": "r²SCAN", "program": "dft", "energy_above_hull_meV_per_atom": 0, "magnetic_order": "antiferromagnetic"}, "notes_on_the_results": {"notes": ["The free electrons' plasma energy is 4.32 eV (4.8 across c and 3.1 along c). The plasmon is given for light polarised across c, where the crystal conducts best. That polarisation's ε₁ first rises through zero at 1.05 eV, but with an ε₂ of 28 that is too damped to count as a plasmon. The lowest zero that is sharp, or has little loss, is the plasmon at 17.17 eV.", "Up to 8 eV, the mean ε₂ of the transitions between bands has a local peak of 33 at 1.2 eV. For light polarised across c, the ε₂ of the transitions between bands is already over 1 at 0.3 eV, the lowest energy that is looked at, so no onset is given. A clear window, in which it stays under 1 just above the plasmon, is looked for only where the plasmon lies under 5 eV.", "At 633 nm, depending on the polarisation, it reflects 58% across c and 55% along c, a contrast of 3 points.", "The absorption of a small sphere of it in water has no strong, clear peak between 0.5 and 5 eV, but rises to 45 μm² per μm³ by 5 eV. The sphere's plasmon needs ε₁ near −3.5 and a small ε₂.", "From 0.47 eV to 1.05 eV, ε₁ is negative for one polarisation and positive for another, and that is the widest of several such stretches. But to count as hyperbolic it has to be larger in size than ε₂ in both, and no such range is 0.05 eV wide. Within that stretch it comes nearest at 0.53 eV, where ε is −44 + 47i across c and 13 + 12i along c."]}, "run_times": {"this_property": ["r²SCAN single point with independent-particle optics (8 atoms, 726 k-points, 47 empty bands, spin-polarised): 11 min on 4 vCPUs (AMD EPYC)."]}}